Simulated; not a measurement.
{"material": "amorphous In₄₄Zn₃₉Sn₁₇ oxide", "family": "amorphous oxide semiconductors", "design": {"base": "In", "second": "Zn", "second_percent": 39, "third": "Sn", "third_percent": 17, "fourth": null, "fourth_percent": 0}, "nominal_atomic_percent": {"In": 18.41, "O": 58.16, "Sn": 7.11, "Zn": 16.32}, "method": "One cell of this glass, which learned potentials quenched from the melt and DFT then relaxed. One cell's values scatter about the glass's. Springs kept the hot anions from pairing. So fast a quench leaves more disorder than a real glass has, and the composition may really crystallise or unmix. VASP then calculated the cells in r²SCAN+rVV10 at one k-point, without spin. A cell counts as relaxed if no force is over 0.15 eV/Å. A learned potential proposes how the ions follow a strain or a field, and directions in which it slides are pinned. That can leave one cell's modulus a fifth too high. The moduli are Voigt's averages, an upper bound. Neighbours are counted within 1.32 times the cation's usual distance to its three nearest anions, and their means are over the cations. The mean bond length averages each kind of bond's median. The formation energy is from the elements' crystals and molecules, whose runs had their own cutoff and k-meshes, with no correction. The electrons' responses are plain r²SCAN's. The spectrum is of independent electrons on a finer mesh, with the empty bands raised by HSE06's shift. Tauc's line is fitted where α is 30,000 to 200,000 per cm, and no gap is given where it ends well below the cells' lowest transitions. The index is at 633 nm, from ε∞ in a finite field, with that spectrum's dispersion.", "check_against_measurements": {"summary": "Against measurements on dense films and bulk glasses of oxides and oxynitrides, this method's mean error, and its root-mean-square error in a change, were: density 1% low and 5% (45 cases); Young's modulus 18% low and 21% (29 cases); index 1% high and 3% (34 cases); dielectric constant κ 3% low and 37% (76 cases); Tauc gap 13% low and 23% (31 cases, and 1 with no value). Over amorphous materials of all sorts, they were 1% high and 2% for 50 bond lengths, and 1% high and 13% for 53 coordination numbers. No formation energy or thermal conductivity was compared.", "properties": {"density": {"bar": "met", "least_change_taken_as_resolved": "12%"}, "Young's modulus": {"bar": "missed, with an error in a change of 21% (23% among films), against a bar of 11% and 64% for predicting no change", "least_change_taken_as_resolved": "26%"}, "refractive index": {"bar": "missed, with an error in a change of 4.1% among films, against a bar of 3.5% and 19% for predicting no change", "least_change_taken_as_resolved": "7%"}, "dielectric constant κ": {"bar": "missed, with an error in a change of 37% (45% among films), against a bar of 15% and 90% for predicting no change", "least_change_taken_as_resolved": "57%"}, "mean bond length": {"bar": "missed, with an error in a change of 2.7% among films, against a bar of 2% and 22% for predicting no change", "least_change_taken_as_resolved": "4%"}, "mean coordination number": {"bar": "missed, with an error in a change of 13% (15% among films), against a bar of 10% and 69% for predicting no change", "least_change_taken_as_resolved": "17%"}}}, "atoms_in_the_cell": {"In": 18, "O": 57, "Sn": 7, "Zn": 16}, "density_g_per_cm3": 6.376, "youngs_modulus_gpa": 86.355, "mean_coordination": 5.073, "mean_bond_length_angstrom": 2.082, "formation_energy_ev_per_atom": -1.686, "bulk_modulus_gpa": 109.523, "shear_modulus_gpa": 31.549, "failures": [], "structure_from_the_learned_potential": {"cubic_cell_side_angstrom": 10.835, "positions_angstrom": {"In": [[10.627, 8.44, 8.789], [0.08, 10.237, 2.772], [3.847, 3.292, 7.817], [4.728, 0.651, 10.259], [7.827, 7.175, 9.756], [2.497, 8.734, 0.894], [5.989, 1.371, 5.557], [0.204, 3.427, 3.278], [7.501, 9.969, 8.032], [6.197, 6.243, 4.271], [5.376, 9.53, 2.496], [8.715, 2.096, 10.486], [3.213, 6.906, 3.568], [5.798, 4.304, 10.184], [1.769, 0.453, 9.219], [0.871, 3.081, 10.613], [2.514, 7.051, 6.672], [9.513, 6.7, 6.393]], "O": [[8.135, 1.046, 8.746], [0.879, 8.007, 10.527], [5.344, 2.254, 9.166], [10.593, 3.393, 8.576], [10.411, 1.412, 2.89], [7.593, 2.421, 6.374], [7.919, 0.83, 1.059], [3.963, 3.021, 2.68], [1.656, 6.599, 4.772], [10.518, 8.156, 2.23], [5.531, 4.513, 8.028], [6.355, 10.327, 6.279], [2.254, 4.796, 7.47], [2.705, 0.865, 3.823], [10.394, 5.347, 2.561], [6.347, 4.136, 4.406], [9.735, 3.395, 0.855], [7.882, 3.86, 9.513], [6.102, 9.962, 9.731], [9.275, 6.587, 8.464], [2.802, 1.683, 10.671], [3.746, 4.547, 10.553], [0.514, 7.465, 7.115], [6.183, 7.958, 7.99], [8.78, 10.174, 3.469], [3.426, 7.086, 8.631], [4.736, 5.9, 2.641], [0.81, 5.191, 10.355], [2.185, 6.599, 1.681], [6.801, 3.796, 1.231], [9.012, 9.322, 6.727], [9.946, 4.585, 5.977], [10.563, 1.599, 6.355], [1.644, 3.138, 1.757], [7.485, 5.878, 6.061], [0.694, 9.592, 4.646], [3.42, 8.927, 3.077], [7.5, 6.263, 2.574], [6.529, 1.326, 3.555], [10.758, 1.268, 10.124], [4.649, 0.38, 1.488], [2.132, 2.117, 7.934], [3.348, 9.91, 9.662], [7.056, 8.657, 1.514], [4.578, 6.678, 5.63], [8.713, 9.053, 9.692], [1.482, 3.483, 4.904], [1.624, 10.552, 1.407], [3.276, 9.057, 6.218], [4.328, 2.382, 6.002], [6.03, 6.475, 10.306], [0.393, 10.292, 8.09], [8.778, 3.335, 3.499], [9.124, 6.16, 0.316], [9.148, 7.583, 4.556], [4.493, 8.267, 0.627], [6.236, 8.504, 4.223]], "Sn": [[0.763, 3.35, 6.801], [0.264, 6.536, 1.006], [8.427, 1.249, 2.958], [2.858, 1.369, 1.894], [8.545, 4.747, 1.763], [8.108, 4.027, 5.367], [4.755, 8.327, 9.442]], "Zn": [[7.994, 9.237, 5.051], [5.117, 8.775, 5.905], [7.663, 9.961, 0.248], [2.637, 9.991, 4.696], [0.211, 7.662, 4.187], [3.159, 2.633, 4.542], [10.702, 10.438, 6.171], [7.025, 2.726, 8.165], [8.547, 7.994, 2.663], [5.777, 6.163, 7.185], [5.851, 3.158, 2.808], [3.311, 4.593, 1.589], [2.504, 5.569, 9.417], [9.67, 4.888, 9.312], [5.856, 6.873, 1.364], [9.999, 1.292, 8.162]]}}, "structure_relaxed_by_dft": {"cubic_cell_side_angstrom": 10.814, "positions_angstrom": {"In": [[10.632, 8.426, 8.785], [0.078, 10.213, 2.761], [3.834, 3.287, 7.824], [4.728, 0.652, 10.232], [7.863, 7.203, 9.864], [2.507, 8.717, 0.932], [5.973, 1.394, 5.52], [0.204, 3.414, 3.276], [7.486, 9.952, 8.007], [6.18, 6.22, 4.258], [5.401, 9.556, 2.534], [8.699, 2.103, 10.455], [3.235, 6.883, 3.607], [5.799, 4.307, 10.158], [1.763, 0.455, 9.194], [0.87, 3.065, 10.592], [2.502, 6.997, 6.655], [9.469, 6.72, 6.403]], "O": [[8.118, 1.042, 8.721], [0.903, 7.981, 10.522], [5.341, 2.256, 9.15], [10.564, 3.377, 8.561], [10.391, 1.402, 2.903], [7.602, 2.401, 6.345], [7.89, 0.857, 1.06], [3.953, 3.025, 2.673], [1.641, 6.546, 4.761], [10.504, 8.141, 2.218], [5.524, 4.504, 8.007], [6.371, 10.342, 6.247], [2.243, 4.788, 7.453], [2.736, 0.861, 3.822], [10.381, 5.333, 2.582], [6.327, 4.103, 4.41], [9.723, 3.377, 0.872], [7.865, 3.859, 9.497], [6.104, 9.934, 9.7], [9.216, 6.594, 8.473], [2.799, 1.697, 10.637], [3.75, 4.534, 10.524], [0.514, 7.429, 7.12], [6.062, 8.014, 7.844], [8.75, 10.144, 3.452], [3.4, 7.067, 8.609], [4.737, 5.877, 2.626], [0.811, 5.172, 10.344], [2.202, 6.542, 1.708], [6.796, 3.788, 1.218], [8.995, 9.276, 6.716], [9.924, 4.591, 5.99], [10.528, 1.597, 6.316], [1.633, 3.124, 1.755], [7.458, 5.878, 6.05], [0.698, 9.563, 4.627], [3.436, 8.893, 3.055], [7.481, 6.242, 2.572], [6.488, 1.278, 3.515], [10.729, 1.248, 10.11], [4.637, 0.372, 1.477], [2.122, 2.104, 7.897], [3.352, 9.912, 9.605], [7.042, 8.637, 1.5], [4.529, 6.606, 5.587], [8.723, 9.07, 9.685], [1.481, 3.479, 4.896], [1.629, 10.542, 1.408], [3.268, 9.009, 6.201], [4.321, 2.388, 6.009], [6.03, 6.491, 10.24], [0.389, 10.274, 8.06], [8.75, 3.329, 3.504], [9.131, 6.137, 0.344], [9.123, 7.555, 4.542], [4.482, 8.255, 0.594], [6.209, 8.481, 4.234]], "Sn": [[0.752, 3.343, 6.784], [0.288, 6.507, 1.025], [8.405, 1.246, 2.956], [2.857, 1.378, 1.887], [8.534, 4.73, 1.78], [8.094, 4.031, 5.366], [4.727, 8.322, 9.394]], "Zn": [[7.963, 9.22, 5.04], [5.133, 8.76, 5.969], [7.646, 9.973, 0.251], [2.648, 9.967, 4.691], [0.211, 7.622, 4.173], [3.164, 2.647, 4.537], [10.677, 10.408, 6.142], [7.013, 2.731, 8.129], [8.524, 7.975, 2.663], [5.751, 6.157, 7.173], [5.837, 3.155, 2.787], [3.282, 4.613, 1.584], [2.491, 5.56, 9.402], [9.652, 4.889, 9.276], [5.809, 6.875, 1.34], [9.979, 1.273, 8.134]]}}, "run_times": ["melt and quench on the learned potential PET-MAD-S 1.6 (with VASP's single points, to correct its pressure), 6 runs (98 atoms): 3,540 to 5,725 s each on 16 vCPUs (AMD EPYC, Intel Xeon).", "r²SCAN+rVV10 relaxation in VASP, 6 runs (98 atoms): 838 to 4,092 s each on 16 vCPUs (AMD EPYC, Intel Xeon).", "r²SCAN response to a field in VASP, 4 runs (98 atoms): 2,021 to 4,190 s each on 16 vCPUs (AMD EPYC, Intel Xeon).", "r²SCAN+rVV10 force constants in VASP, 4 runs (98 atoms): 1,300 to 1,915 s each on 16 vCPUs (AMD EPYC, Intel Xeon).", "r²SCAN+rVV10 elastic constants in VASP, 6 runs (98 atoms): 2,697 to 4,241 s each on 16 vCPUs (AMD EPYC).", "HSE06 levels in VASP, 4 runs (98 atoms): 195 to 391 s each on 16 vCPUs (AMD EPYC, Intel Xeon).", "r²SCAN optical spectrum in VASP, 4 runs (98 atoms): 1,782 to 2,065 s each on 16 vCPUs (AMD EPYC)."]}